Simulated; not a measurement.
{"formula": "CuAuSb2", "space_group": "Amm2", "property": "Mössbauer parameters", "of": {"nucleus": "197Au"}, "method": {"name": "r²SCAN", "program": "dft", "known_error": "Those of linear gold(I) were 11 to 38% too small, and those of square-planar gold(III) up to 1.9 mm/s off, most of all where the measured one is near zero."}, "notes": ["Spin–orbit coupling is left out, which can move the gradients at and beside Au and Sb. In our tests it moved some heavy elements' by next to nothing, and Bi's in Bi₂Se₃ by over half."], "values": {"sites": {"Au": {"isomer_shift_mm_per_s": null, "quadrupole_splitting_mm_per_s": 1.68, "Vzz_1e21_V_per_m2": 15.8, "asymmetry": 0.01, "Vzz_axis": "along b"}}}, "structure": {"cell": {"a": 4.622, "b": 4.955, "c": 8.118}, "sites": [["Cu", "2a", 0, 0, 0], ["Au", "2b", 0.5, 0, 0.1648], ["Sb", "2a", 0, 0, 0.3541], ["Sb", "2b", 0.5, 0, 0.827]], "relaxed_in": "r²SCAN", "starting_structure": "a calculated one from the Alexandria database"}, "ground_state": {"method": "r²SCAN", "program": "dft", "energy_above_hull_meV_per_atom": 89, "magnetic_order": "none"}, "notes_on_the_results": {"notes": ["The parameters are for atoms at rest. Velocities are for the γ ray of 77.3 keV. The splitting has the sign of eQVzz, for the ground level's tabulated quadrupole moment Q of +547 mb (Stone, IAEA, INDC(NDS)-0833, 2021).", "At Au the isomer shift comes out as +2.40 mm/s.", "By Löwdin's projections in the DFT code, Au's d orbitals hold 9.63 electrons, and dxy + dx²−y² − (dxz + dyz)/2 − dz² is −0.03, with z along the axis of Vzz. These counts move charge from anions to cations, so they compare only between sites with like neighbours, and to about 0.03 electron. A positive imbalance makes Vzz more positive, but uneven p orbitals, which aren't counted, often outweigh it.", "The isomer shift is against a source in Pt, from the density at the nucleus by a straight line that is fitted to the measured shifts of 12 sites. It misses those by nearly a fifth of their range, so the shift isn't given as a value."]}, "run_times": {"this_property": ["r²SCAN single point with electric field gradients (4 atoms, 10,800 k-points): 64 s on 16 vCPUs (Intel Xeon).", "r²SCAN single point with electric field gradients on a coarser k-mesh as a check (4 atoms, 4,400 k-points): 2.3 min on 4 vCPUs (Intel Xeon).", "r²SCAN single point (4 atoms, 2,352 k-points): 1.7 min on 4 vCPUs (Intel Xeon).", "Together these used 33 vCPU-minutes."]}}